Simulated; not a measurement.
{"film": "amorphous In–Ga–Zn oxide (In:Ga:Zn = 1:3:2)", "defect": "one H in an oxygen vacancy", "method": "Plane-wave PAW DFT in VASP 6.6.1, with the potentials In_d, Ga_d_GW, Zn, O and H, at 450 eV, in a periodic amorphous cell of about 72 metal atoms, made self-consistent at the one k-point (¼, ¼, ¼). Each run begins with a rough one in PBEsol, which in a charged cell gives a BRMIX warning, as it starts from neutral atoms. Every run is a single point at a structure that r²SCAN relaxed in our DFT code, in a cell that a learned potential had quenched. A defect's structure is a minimum from a search about one site. It needn't be the lowest there, nor its charge the stable one. The cell has one defect for about 100 O, and a uniform background cancels any charge. Its O are matched to the perfect film's by the least movement, which also names any vacant site, and a distance from the defect is from the nearest of that site and its H. r²SCAN and LAK are meta-GGAs, and HSE06 is a screened hybrid. A quadrupole coupling, as NMR sees it, is C_Q = eQV_zz/h, where V_zz is the largest principal value in size of the electric field gradient at the nucleus, with the atoms at rest and no spin. η is that tensor's asymmetry, from 0 to 1, and near 1 the sign of C_Q means little. Q is 2.85783 for ²H, −25.58 for ¹⁷O, 772 for ¹¹⁵In, 107 for ⁷¹Ga and 122 for ⁶⁷Zn, in mb (Pyykkö, Mol. Phys. 116, 1328, 2018), the last good to 8%. The cores are frozen, so their polarisation is left out. The atoms described are any H, any hydroxyl's O, the nearest metal to any H on metal and, where electrons are trapped, the nearby metal or pair of metals whose spheres gain most s electrons in r²SCAN. Beside an H, those must also match the metals that hold the electrons in our DFT code. If that leaves no O or no metal, the most changed one is added, which is that within 4 Å whose 1s level the defect moves most, up or down. In, Ga and Zn count as bonded to O within 2.65, 2.35 and 2.5 Å, and to H within 2.45, 2.2 and 2.25, and H to O within 1.3.", "film's_making": "The film is modelled by 8 cubic, periodic and stoichiometric cells of 168 atoms, with no surface and no hydrogen of their own. A learned potential cooled each from a melt, at 10 K/ps from 1,900 to 700 K, at no pressure. r²SCAN relaxed the cells to zero pressure, though a cube keeps a shear stress of about 1 GPa, and aged them: it put a vacancy (neutral, and +2) or a proton at each O, or a hydride beside each metal atom, relaxed, undid that and relaxed again, and kept any form that was over 0.04 eV lower with no O–O or metal–metal bond. A wider search can still find lower ones. A sputtered or ALD film isn't made so, and its structure may differ.", "known_errors": "Against PySCF's r²SCAN with all electrons in 11 small molecules, the gradients at In, Ga and Zn were on average 10 to 12% too small with the usual potentials, and 2 to 4% with semicore ones, which free the next s and p shells. With either they were about 4% too small at O, and 3% too large at H. In four cells of amorphous InGaZnO₄, semicore potentials raised In's by 10%, Ga's by 9% and Zn's by 4%. No value here is corrected for that. In five defects' cells with the usual potentials, a cutoff of 600 eV or four k-points moved an element's in r²SCAN by under 1% on average. No larger cell was tried, and no second code has repeated a film.", "lab_check": "Against seven measured couplings of Zn, Ga and O in crystalline oxides and hydroxides, r²SCAN's median miss was 20%, which misses our bar of 15%, LAK's 20% and HSE06's 18%. r²SCAN's were 20 to 26% too small at three Ga, 43% at the one Zn, and up to 17% too large at three O. With semicore potentials, which we tried afterwards, its median miss was 18%. We found none at In or H, or in a film.", "series": "Quadrupole couplings: single H atoms in oxygen vacancies in amorphous In–Ga–Zn oxide (In:Ga:Zn = 1:3:2)", "cell": {"name": "cell 6, site 122", "atoms_with_no_defect": "In12 Ga36 Zn24 O96", "side_Å": 12.77, "film's_density_g/cm³": 5.48}, "charge": "+1", "hydrogen_is": "H on metal", "metals_about_the_vacant_site_in_the_perfect_film": "Ga2Zn2", "atoms_within_4_Å_of_the_defect_or_described_below,_by_their_numbers_in_this_cell,_xyz_in_Å": "the vacant site: -0.06 -0.58 0.00; H 167: 0.00 0.00 0.00; Ga 34: 1.55 0.35 0.28; Zn 50: -1.31 -0.64 1.12; O 84: -0.43 -1.69 -1.81; O 135: 0.24 -2.24 1.39; Zn 60: -1.18 0.20 -1.93; Ga 21: -0.08 -2.86 -0.40; O 81: -1.26 1.00 2.13; O 108: 1.85 1.65 -1.03; O 160: -2.87 -0.98 0.05; O 115: 2.69 -1.10 0.44; O 94: -2.05 1.74 -1.01; O 112: 1.78 1.59 1.65; Ga 13: -1.78 2.20 0.86; O 142: 0.15 0.67 -3.29; Zn 54: 0.32 1.10 3.17; O 83: -2.09 -1.77 2.57; O 105: -0.54 3.42 0.34; O 137: 1.52 -3.77 -0.57; Ga 42: 1.26 2.02 -2.73; O 120: -1.52 -3.91 -0.01; Ga 24: 0.54 -1.91 -3.36; Ga 44: -0.42 -2.29 3.30; In 5: 2.29 -3.19 1.40; Zn 69: -2.88 -2.93 1.13; Zn 48: 2.18 3.15 0.23; Zn 66: -3.38 -1.46 -1.78; O 88: 0.46 -0.76 3.86", "nuclei": [{"nucleus": "²H of atom 167", "is": "an H on metal", "neighbours_(and_how_many_O_each_metal_has)": "Ga at 1.61 Å (3 O), Zn at 1.84 Å (4 O); nearest O at 2.51 and 2.65 Å", "C_Q_MHz": {"r²SCAN": 0.072, "LAK": 0.074, "HSE06": 0.074}, "η": {"r²SCAN": 0.3, "LAK": 0.29, "HSE06": 0.31}}, {"nucleus": "¹⁷O of atom 135", "is": "the most changed O within 4 Å", "neighbours_(and_how_many_O_each_metal_has)": "Ga at 1.91 Å (4 O), Ga at 2.02 Å (5 O), Zn at 2.24 Å (4 O), In at 2.26 Å (6 O)", "from_the_defect_Å": 2.18, "in_the_perfect_film": "Ga at 1.93 Å (5 O), Ga at 2.01 Å (5 O), Zn at 2.16 Å (5 O), In at 2.16 Å (6 O)", "moved_from_there_Å": 0.69, "in_the_perfect_film_in_r²SCAN": {"C_Q_MHz": -2.49, "η": 0.75}, "C_Q_MHz": {"r²SCAN": 4.95, "LAK": 4.72, "HSE06": 5.09}, "η": {"r²SCAN": 0.64, "LAK": 0.66, "HSE06": 0.62}}, {"nucleus": "⁷¹Ga of atom 34", "is": "the nearest metal to an H on metal", "neighbours": "O at 1.85, 1.87 and 1.87 Å; H at 1.61 Å; nearest metal Zn at 2.87 Å", "from_the_defect_Å": 1.61, "in_the_perfect_film": "O at 1.84, 1.85, 1.87 and 1.87 Å; nearest metal Zn at 2.91 Å", "moved_from_there_Å": 0.1, "in_the_perfect_film_in_r²SCAN": {"C_Q_MHz": 19.0, "η": 0.29}, "C_Q_MHz": {"r²SCAN": 13.9, "LAK": 13.8, "HSE06": 14.1}, "η": {"r²SCAN": 0.39, "LAK": 0.4, "HSE06": 0.41}}], "other_atoms_within_4_Å": {"columns": "the atom (and its neighbours), its distance from the defect in Å, C_Q in MHz in the perfect film in r²SCAN, the same here in r²SCAN, LAK and HSE06, and η here in r²SCAN", "rows": ["Zn 50 (4 O and 1 H, was 4 O) 1.67 22.0 -15.2 -15.3 -15.7 0.70", "O 84 (Ga2Zn, was Ga2Zn2) 2.15 4.08 5.63 5.23 5.85 0.42", "Zn 60 (4 O, was 5 O) 2.27 15.6 -15.5 -16.0 -16.1 0.77", "Ga 21 (4 O, was 5 O) 2.31 9.2 17.6 17.7 18.1 0.48", "O 81 (GaZn2) 2.66 -3.47 -3.46 -3.34 -3.56 0.85", "O 108 (Ga2Zn) 2.69 4.54 4.32 4.09 4.46 0.84", "O 160 (GaZn3) 2.84 3.46 3.22 3.09 3.31 0.88", "O 115 (InGa2) 2.84 5.14 5.06 4.68 5.32 0.57", "O 94 (InGaZn2) 2.87 -2.82 -2.53 -2.47 -2.60 0.79", "O 112 (GaZn3) 2.90 2.61 2.91 2.80 3.02 0.65", "Ga 13 (4 O) 2.96 -20.2 -18.8 -18.8 -19.5 0.73", "O 142 (Ga2Zn) 3.36 4.68 4.55 4.24 4.73 0.31", "Zn 54 (4 O) 3.37 22.6 25.0 25.6 -25.7 0.98", "O 83 (Ga2Zn2) 3.47 1.88 2.67 2.59 2.78 0.63", "O 105 (Ga2Zn) 3.48 3.91 3.25 3.00 3.41 0.79", "O 137 (InGa2Zn, was InGaZn) 3.60 -3.63 -2.91 -2.75 -2.98 0.52", "Ga 42 (4 O) 3.62 6.9 7.8 7.7 8.1 0.73", "O 120 (InGaZn2) 3.63 4.30 3.63 3.41 3.79 0.55", "Ga 24 (4 O) 3.67 -17.6 -14.6 -14.7 -15.1 0.79", "Ga 44 (5 O) 3.73 -16.4 -19.5 -19.8 -20.3 0.56", "In 5 (6 O) 3.78 177 -230 -229 -245 0.53", "Zn 69 (5 O) 3.84 -9.0 -9.1 -9.2 -9.4 0.48", "Zn 48 (4 O) 3.84 23.7 24.3 24.7 24.6 0.86", "Zn 66 (4 O) 3.86 -22.1 36.6 37.3 37.5 0.63", "O 88 (InGaZn) 3.90 6.60 6.70 6.27 6.93 0.25"]}, "run_times": ["r²SCAN ground state, with core levels and field gradients, in VASP, 2 runs (168 atoms): 635 to 1,169 s each on 16 vCPUs (AMD EPYC).", "LAK ground state, with core levels and field gradients, in VASP (168 atoms): 1,071 s on 16 vCPUs (AMD EPYC).", "HSE06 ground state, with core levels and field gradients, in VASP (168 atoms): 2,577 s on 16 vCPUs (AMD EPYC)."]}